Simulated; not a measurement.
{"formula": "Ag2GeSiTe4", "space_group": "Fmm2", "property": "second-order optical susceptibility", "method": {"name": "r²SCAN perturbation theory to third order, for the electrons at low frequency with the ions held, on the structure from r²SCAN+rVV10", "program": "The DFT code, with our own scripts for the figures over directions", "known_error": "The error of these figures isn't known, since our tests against measurement counted no such run."}, "notes": ["The response has local fields but no excitons, and keeps r²SCAN's own gap, which is about 0.2 eV on its k-mesh, though a mesh can miss the band edges.", "If spin–orbit coupling, which this response leaves out, makes the real gap narrower than r²SCAN's is without it, the electrons' response is probably larger, and if it closes or inverts the gap these values don't hold.", "The remaining notes are on the crystal's structure and ground state.", "The ground state's two gaps alone don't show whether spin–orbit coupling has inverted the bands.", "r²SCAN+rVV10 puts Cu's and Ag's filled d levels too high, so such a compound's gap is typically 0.6 to 1.1 eV too narrow, and can close."], "caution": "Some of these results are doubtful; see the notes after them.", "structure": {"cell": {"a": 8.201, "b": 9.843, "c": 11.857}, "sites": [["Ag", "8b", 0.25, 0.25, 0], ["Ge", "4a", 0, 0, 0.2319], ["Si", "4a", 0, 0, 0.7604], ["Te", "8c", 0, 0.2222, 0.6589], ["Te", "8d", 0.2497, 0, 0.8922]], "relaxed_in": "r²SCAN+rVV10", "starting_structure": "a calculated one from the Alexandria database"}, "values": {"powder_d_pm_per_V": null, "largest_d_with_pump_and_harmonic_polarised_alike_pm_per_V": null}, "ground_state": {"method": "r²SCAN+rVV10", "program": "dft", "energy_above_hull_meV_per_atom": 72, "magnetic_order": "none"}, "notes_on_the_results": {"notes": ["This run failed a check, so its figures are only in these notes, as calculated, and aren't given as values. In r²SCAN+rVV10 the gap is only 0.14 eV, under our limit of 0.3 eV, below which a response of third order may be far off. In r²SCAN+rVV10 the least direct gap is only 0.22 eV, under our limit of 0.7 eV, below which a response of third order depends strongly on the gap, and may not be converged.", "d = χ⁽²⁾/2 in pm/V, with x, y and z along a, b and c: d₃₂ = −397, d₃₃ = +8.86, d₃₁ = −6.22, and symmetry gives the rest.", "Kurtz and Perry's root mean square over orientations, as for a powder, is 257 pm/V. With the pump and its harmonic polarised alike, d reaches 456 pm/V, at θ = 55° from z and φ = 90° from x.", "The electrons' refractive index at low frequency is 3.133 for light polarised along a, 4.853 along b and 3.035 along c. Miller's ratio, the powder's d over the cube of the mean susceptibility of 13.2, is 0.112 pm/V. The run bounds its own numerical error at 0.04 pm/V in an entry of d."]}, "run_times": {"this_property": ["r²SCAN DFPT Raman tensors and χ⁽²⁾ with their ground state (8 atoms, 4×4×4 k-mesh, 7×7×7 k-mesh for the density and further k-points of its own for the field's response): 3.7 h on 16 vCPUs (Intel Xeon)."]}}